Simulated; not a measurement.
{"formula": "Bi2O2S", "space_group": "I4/mmm", "property": "Seebeck coefficient against doping and temperature", "of": {"carriers": "holes"}, "method": {"name": "Boltzmann equation at a constant relaxation time, on r²SCAN's bands with spin–orbit coupling", "program": "The DFT code and BoltzTraP2 26.3.1", "known_error": "In our tests on 18 doped crystals with gaps under 1 eV in r²SCAN, it missed 76 measured coefficients by 24 μV/K in the median, and nine in ten by under 100."}, "notes": ["BoltzTraP2 interpolated the bands from 513 k-points that symmetry leaves distinct, and misses further points near the edges by about 1 meV.", "Each mass is that of one parabolic band with as many holes and the same conductivity or Seebeck coefficient. Those are of the holes alone, and count the undoped crystal's own among them.", "The values without an axis are for grains of all orientations side by side.", "While one sign of carrier conducts, the coefficient depends on how the relaxation time changes with energy, and not on its length. The second set of values has scattering in proportion to the density of states, which in doped crystals missed measurements by more, nearly always falling short, and sometimes had the wrong sign.", "Doping only moves the Fermi level in the static crystal's bands, which is crude at 10²¹ per cm³. Phonon drag and polarons are left out, and whether the crystal can be so doped or so heated isn't calculated.", "The remaining notes are on the crystal's structure and ground state.", "Without spin–orbit coupling, the gap in r²SCAN of a compound of Pb, Bi or Po can be far wider than the real one, as it is in PbTe and Bi₂Te₃.", "With spin–orbit coupling a gap in r²SCAN is usually too narrow, so it needn't be nearer the real one than the gap without."], "caution": "Some of these results are doubtful; see the notes after them.", "structure": {"cell": {"a": 3.839, "c": 12.029}, "sites": [["Bi", "4e", 0, 0, 0.356], ["O", "4d", 0, 0.5, 0.25], ["S", "2a", 0, 0, 0]], "relaxed_in": "r²SCAN", "starting_structure": "a calculated one from the Alexandria database"}, "values": {"net_doping_per_cm3": [1e+18, 1e+19, 1e+20, 1e+21], "seebeck_coefficient_microvolt_per_K": {"300 K": [804, 605, 407, 206], "600 K": [839, 642, 444, 242], "900 K": [223, 643, 462, 261]}, "seebeck_coefficient_with_scattering_by_density_of_states_microvolt_per_K": {"300 K": [805, 607, 411, 226], "600 K": [599, 664, 469, 269], "900 K": [-494, -96, 467, 283]}, "seebeck_coefficient_by_axis_microvolt_per_K": {"a": {"300 K": [803, 605, 406, 206], "600 K": [839, 642, 443, 242], "900 K": [264, 645, 461, 261]}, "c": {"300 K": [808, 610, 411, 212], "600 K": [838, 650, 451, 251], "900 K": [-266, 592, 474, 274]}}, "conductivity_over_relaxation_time_1e18_per_ohm_m_s": {"300 K": [0.032, 0.32, 3.2, 31], "600 K": [0.03, 0.3, 3.0, 30], "900 K": [0.065, 0.29, 2.9, 29]}, "conductivity_over_relaxation_time_by_axis_1e18_per_ohm_m_s": {"a": {"300 K": [0.046, 0.46, 4.6, 46], "600 K": [0.044, 0.44, 4.4, 44], "900 K": [0.09, 0.43, 4.2, 42]}, "c": {"300 K": [0.0025, 0.025, 0.25, 2.5], "600 K": [0.0025, 0.025, 0.25, 2.5], "900 K": [0.015, 0.027, 0.25, 2.5]}}, "undoped_seebeck_coefficient_microvolt_per_K": {"600 K": -351, "900 K": -210}, "undoped_seebeck_coefficient_with_scattering_by_density_of_states_microvolt_per_K": {"600 K": -698, "900 K": -441}, "undoped_seebeck_coefficient_by_axis_microvolt_per_K": {"a": {"600 K": -306, "900 K": -182}, "c": {"600 K": -661, "900 K": -422}}, "undoped_conductivity_over_relaxation_time_1e18_per_ohm_m_s": {"600 K": 0.0023, "900 K": 0.078}, "undoped_conductivity_over_relaxation_time_by_axis_1e18_per_ohm_m_s": {"a": {"600 K": 0.003, "900 K": 0.1}, "c": {"600 K": 0.00088, "900 K": 0.027}}, "undoped_carriers_of_each_sign_per_cm3": {"600 K": 1.6e+16, "900 K": 5.8e+17}, "fermi_level_below_the_valence_band_top_eV": {"300 K": [-0.18, -0.12, -0.06, 0.01], "600 K": [-0.4, -0.28, -0.16, -0.03], "900 K": [-0.61, -0.45, -0.27, -0.09]}, "conductivity_mass_in_electron_masses": {"300 K": [0.89, 0.89, 0.89, 0.9], "600 K": [0.93, 0.93, 0.93, 0.94], "900 K": [0.97, 0.97, 0.97, 0.98]}, "seebeck_mass_in_electron_masses": {"300 K": [11, 11, 11, 10], "600 K": [7.4, 7.4, 7.3, 6.9], "900 K": [5.6, 5.6, 5.6, 5.3]}, "highest_power_factor_over_relaxation_time_1e10_W_per_m_K2_s": {"300 K": 130, "600 K": 180, "900 K": 200}, "doping_at_that_power_factor_per_cm3": {"300 K": 1e+21, "600 K": 1e+21, "900 K": 1e+21}, "seebeck_coefficient_at_that_power_factor_microvolt_per_K": {"300 K": 206, "600 K": 242, "900 K": 261}, "gap_of_these_bands_eV": 0.94}, "ground_state": {"method": "r²SCAN", "program": "dft", "energy_above_hull_meV_per_atom": 0, "magnetic_order": "none"}, "notes_on_the_results": {"notes": ["The undoped crystal's own electrons and holes change the coefficient by 10 μV/K or more up to 10¹⁹ per cm³ at 900 K, and the second set's often at heavier doping and lower temperature too. Those values hang on the gap, and on giving electrons and holes the same relaxation time. r²SCAN usually makes a gap too narrow. HSE06 gives these bands a gap of 1.27 eV.", "The bands have a gap of 0.94 eV, against a gap of 1.21 eV without spin–orbit coupling.", "Within 0.3 eV of their top, the valence bands have maxima at the zone-boundary point k = (0.5, 0, 0.5) (2 valleys) and at the zone-boundary point k = (0.5, 0, 0.5) (2 valleys, 0.09 eV lower). Here k is in the reciprocal axes of the conventional cell. Valleys with a barrier of under 15 meV between them count as one.", "The undoped values hang on the gap, and the coefficient above all on the assumption that electrons and holes have the same relaxation time. At 600 K they hold only for a perfect crystal, since a real one's defects can outnumber so few carriers. At 600 K the coefficient can be tens of μV/K off, since the sums count no state over 18 kT from the Fermi level. At 300 K the gap is too wide for the sums to give them.", "The highest power factor is sought among the dopings of 10¹⁷ to 10²¹ per cm³ that give the coefficient the carriers' own sign, and leave the Fermi level within 0.5 eV of the gap. At 300, 600 and 900 K it is still rising at one of those limits."]}, "run_times": {"this_property": ["r²SCAN+SOC single point with band energies, 2 runs (5 atoms, 100 k-points): 10 s (bands at 48 k-points) and 13 s (bands at 56 k-points) on 4 vCPUs (AMD EPYC).", "r²SCAN+SOC single point with band energies, 2 runs (5 atoms, 100 k-points): 9 s (bands at 190 k-points) and 15 s (bands at 259 k-points) on 16 vCPUs (AMD EPYC).", "BoltzTraP2, band interpolation and Boltzmann transport (5 atoms, 4 bands, 513 irreducible k-points): 25 s on 4 vCPUs (AMD EPYC).", "BoltzTraP2, band interpolation and search for valleys (5 atoms, 4 bands, 513 irreducible k-points): 23 s on 4 vCPUs (AMD EPYC).", "Together these used 11 vCPU-minutes."]}}